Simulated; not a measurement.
{"formula": "LaCu4Ag8", "space_group": "I4/mmm", "property": "relaxed structure and formation energy", "method": {"name": "r²SCAN", "program": "dft", "known_error": "On alloys and other crystals with few anions or none in our tests, it missed measured formation enthalpies by 0.05 eV per atom and volumes by 1.5% on average. Its competing phases and elements may have used any of our builds. Put on one zero, their energies agreed within 0.13 meV per atom in nine of ten, but about one magnetic run in fifty ended in another state."}, "notes": ["A learned potential took the relaxation's first steps, and DFT finished it. No distortion of lower symmetry was looked for, except any that an order of spins or orbitals brings, so the crystal may be unstable against one.", "The hull is built from a list of measured and predicted phases of these elements, in the same method. Most of those were relaxed by a learned potential and then loosely by DFT, which in a few left the potential's cell as it was.", "In our tests the cohesive energies of 22 transition metals missed by 0.4 eV per atom on average, and a compound carries its elements' errors in proportion.", "The states at the Fermi level are averaged over about 0.1 eV.", "A label such as Ag1 counts that element's sites, in the structure's order.", "The formation energy is relative to double hcp La, fcc Cu and fcc Ag.", "Our list of phases has no other structure of this formula, so none was compared."], "values": {"formation_energy_eV_per_atom": -0.051, "energy_above_hull_meV_per_atom": 39, "cohesive_energy_eV_per_atom": 3.32, "band_gap_eV": 0.0, "states_at_fermi_level_per_eV_per_atom": 0.34, "unenhanced_sommerfeld_coefficient_mJ_per_K2_per_mol_of_atoms": 0.81, "density_g_per_cm3": 9.46, "volume_Å3_per_atom": 16.95, "magnetic_order": "none", "dimensions_of_bonding": 3, "is_polar": false, "nearest_neighbours_Å": {"Cu–Cu": 2.58, "Cu–Ag": 2.66, "Ag–Ag": 2.78, "La–Ag": 3.23}, "neighbours": {"La": "12 Ag (4 at 3.23 and 8 at 3.30 Å) and 8 Cu at 3.51 Å", "Cu": "2 Cu at 2.58 Å, 8 Ag (4 at 2.66 and 4 at 2.80 Å) and 2 La at 3.51 Å [icosahedron]", "Ag1": "9 Ag at 2.78 to 3.25 Å, 4 Cu at 2.80 Å and 1 La at 3.23 Å", "Ag2": "4 Cu at 2.66 Å, 6 Ag (2 at 2.84, 2 at 2.90 and 2 at 2.92 Å) and 2 La at 3.30 Å [distorted icosahedron]"}, "lowest_mixture_of_other_formulas": [{"formula": "La14Ag51", "space_group": "P-6", "share_of_atoms": 0.357, "formation_energy_eV_per_atom": -0.253, "structure_is_from": "the Materials Project"}, {"formula": "Ag", "share_of_atoms": 0.335}, {"formula": "Cu", "share_of_atoms": 0.308}], "energy_above_that_mixture_meV_per_atom": 39}, "structure": {"cell": {"a": 9.235, "c": 5.169}, "sites": [["La", "2a", 0, 0, 0], ["Cu", "8f", 0.25, 0.25, 0.25], ["Ag", "8i", 0.3492, 0, 0], ["Ag", "8j", 0.2782, 0.5, 0]], "relaxed_in": "r²SCAN", "before_relaxation": {"source": "a calculated one from the Alexandria database", "space_group": "I4/mmm", "cell": {"a": 9.344, "c": 5.241}, "sites": [["La", "2a", 0, 0, 0], ["Cu", "8f", 0.25, 0.25, 0.25], ["Ag", "8i", 0.3487, 0, 0], ["Ag", "8j", 0.2792, 0.5, 0]]}}, "notes_on_the_results": {"notes": ["No lower state came from starting with parallel spins."]}, "run_times": {"relaxation_and_ground_state": ["The learned potential PET-MAD, first guess at the structure, which DFT may not use (13 atoms): 15 s on 4 vCPUs (AMD EPYC).", "r²SCAN single point, 5 runs (13 atoms): from 13 s (45 k-points, spin-polarised) to 36 s (160 k-points, spin-polarised, light settings) on 4 vCPUs (Intel Xeon), summing to 1.9 min.", "r²SCAN relaxation (13 atoms, 160 k-points, 5 steps): 25 s on 16 vCPUs (Intel Xeon).", "r²SCAN single point with band energies (13 atoms, 256 k-points, bands at 129 k-points): 14 s on 16 vCPUs (AMD EPYC).", "Together these used 19 vCPU-minutes."]}}